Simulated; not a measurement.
{"title": "The resistivity that dilute Ir adds to MoSi2", "method": "Plane-wave PAW DFT in our DFT code, at 570 eV with a Fermi–Dirac smearing of 0.1 eV. In a small cell of 81 sites, r²SCAN relaxed each defect from one or more shaken starts with no symmetry, and the lowest end was searched for lower electronic and magnetic states in each functional but LAK, which is run without spin, and only where r²SCAN finds no moment. A moment that gains under 0.01 eV is dropped. That form, and up to two within 0.2 eV of it, were then relaxed with their symmetry held in a large cell of 225 sites at the crystal's own lattice, which chose between them. The resistivity is that of a lone defect in the infinite metal, to all orders in the large cell's self-consistent potential (on 4×4×4 k-points), and is averaged over its equivalent sites and orientations. One at.% is one defect for each 100 of the crystal's atoms. PBEsol, RPBE and LAK take the same structure, scaled to their own volume of the crystal. It's the cold, dilute limit, with no phonons, clusters or Kondo effect, and with no spin–orbit coupling unless that is named.", "our tests": "In our r²SCAN tests on about ten symmetric defects in six good metals, a denser mesh or a smearing of 0.04 eV changed the resistivity by at most 2%, and a cell of half the size by at most 4% (or 5% for one very weak scatterer). On 28 impurities' places, about twice as many fresh starts of the same kinds found nothing lower by more than about 0.01 eV, but other kinds of start often did. The functionals' spread is no bound on the error. Where H, B, C, N, O, F, P, S, Cl or Ar stands for a host atom, it was also searched from farther off that site. That found a lower form or pair at about one site in five, as their records say. Other guests had that search only in a few roomy hosts. About 600 of the searched sites also had a wider search in VASP, which led to a still lower form or pair at about 4% of them, so some of the rest probably have one too.", "lab check": "This method passed its lab check on elemental metals. The main method differed from the measured residual resistivities of 67 solutes and vacancies, in 12 elemental metals, by 30% on average, where our limit for passing is 35%. The 6 vacancies were off by a factor of 1.6 on average (5 too high), and the 12 solutes in cobalt by a factor of 1.6 on average (11 too low). The worst was a magnetic solute, too low by a factor of 4.9 in r²SCAN, but within a quarter in three other functionals. The main method differed from 6 less certain values, among them Ru's only two, by a factor of 2.3 on average. We found no measurement for Rh, Ir or a compound.", "host": {"formula": "MoSi2", "structure": "C11b", "space group": "I4/mmm (139)", "a, b and c in r²SCAN, Å": [3.202, 3.202, 7.819]}, "defects": [{"defect": "Ir on the Mo site", "the added resistivity in the dilute limit, in µΩ·cm per at.%, as a mean over directions": {"r²SCAN": 170.0, "PBEsol": 128.0, "RPBE": 143.0, "LAK": 237.0}, "the methods' range, as % of their mean": 64, "that resistivity along each axis, in r²SCAN": {"a": 186.0, "c": 137.0}, "that resistivity from the small cell, in r²SCAN": {"relaxed": 156.0, "with the host's atoms left on their sites": 140.0, "relaxed, with spin–orbit coupling": 160.0}, "the relaxed defect, in r²SCAN": {"nearest atoms' distances from it, Å (and those of their sites in the perfect crystal)": ["8 Si at 2.65 (2.60)", "2 Si at 2.65 (2.62)", "4 Mo at 3.17 (3.20)"], "largest move of a host atom, Å": 0.05, "swelling of the crystal at a fixed number of sites, Å³, from the stress": -0.9, "Bader charge, e": -1.29, "host atoms' median Bader charges, e": {"Mo": 0.15, "Si": -0.08}}, "search": {"starts": 1}, "doubts": ["Some of these results are doubtful; see the notes after them."], "notes_on_the_results": {"doubts": ["Defects add very much in this crystal, as they do in semimetals. The value is only the slope at vanishing concentration, with the pure, cold crystal's Fermi level. A whole at.% would shift and blur the bands, and may add far less, as it may at room temperature.", "In r²SCAN, PBEsol, RPBE and LAK the program warns that the defect's disturbance fills the supercell."]}}, {"defect": "Ir on the Si site", "the added resistivity in the dilute limit, in µΩ·cm per at.%, as a mean over directions": {"r²SCAN": 409.0, "PBEsol": 346.0, "RPBE": 371.0, "LAK": 509.0}, "the methods' range, as % of their mean": 40, "that resistivity along each axis, in r²SCAN": {"a": 456.0, "c": 315.0}, "that resistivity from the small cell, in r²SCAN": {"relaxed": 390.0, "with the host's atoms left on their sites": 175.0, "relaxed, with spin–orbit coupling": 372.0}, "the relaxed defect, in r²SCAN": {"nearest atoms' distances from it, Å (and those of their sites in the perfect crystal)": ["4 Si at 2.47 (2.54)", "1 Mo at 2.60 (2.45)", "1 Si at 2.67 (2.75)", "4 Mo at 2.75 (2.70)"], "largest move of a host atom, Å": 0.16, "distance from the site's middle, Å": 0.18, "swelling of the crystal at a fixed number of sites, Å³, from the stress": 6.2, "Bader charge, e": -1.28, "host atoms' median Bader charges, e": {"Mo": 0.15, "Si": -0.08}}, "search": {"starts": 1}, "doubts": ["Some of these results are doubtful; see the notes after them."], "notes_on_the_results": {"doubts": ["Defects add very much in this crystal, as they do in semimetals. The value is only the slope at vanishing concentration, with the pure, cold crystal's Fermi level. A whole at.% would shift and blur the bands, and may add far less, as it may at room temperature."]}}], "where it sits": {"about": "Each place's energy over the lowest one's, in eV, with any host atom that it replaces returned to the crystal. Vibrations are left out, and this doesn't say how much dissolves. The energies depend on the host's chemical potentials, and are given at the two outer bounds, where one of its own point defects costs nothing. A compound that forms a second phase first can stop an eV or more short of either. A functional is left out if those defects lack it, or if in it they would form by themselves. A place that is lowest at both bounds is lowest at any composition, and otherwise these don't settle it.", "at the bound that is rich in Mo": {"on the Mo site": {"r²SCAN": 1.68, "PBEsol": 1.85, "RPBE": 1.74}, "on the Si site": {"r²SCAN": 0.0, "PBEsol": 0.0, "RPBE": 0.0}}, "at the bound that is rich in Si": {"on the Mo site": {"r²SCAN": 0.0, "PBEsol": 0.0, "RPBE": 0.0}, "on the Si site": {"r²SCAN": 7.18, "PBEsol": 6.78, "RPBE": 6.29}}, "halfway between those": {"on the Mo site": {"r²SCAN": 0.0, "PBEsol": 0.0, "RPBE": 0.0}, "on the Si site": {"r²SCAN": 2.75, "PBEsol": 2.47, "RPBE": 2.27}}}, "series": ["The resistivity of Ir in place of an atom in conductors for wiring (those whose own defects typically add over 60 µΩ·cm per at.%)", "The resistivity of foreign atoms on the Mo site of MoSi2", "The resistivity of foreign atoms on the Si site of MoSi2"], "structures, in r²SCAN": {"crystal": {"primitive vectors, Å": [[0.0, -3.2017, 0.0], [-3.2017, 0.0, 0.0], [1.6009, -1.6009, -3.9094]], "atoms, Å": ["Mo 0 0 0", "Si -1.6009 -1.6009 -1.288", "Si 0 -3.2017 -2.6215"], "supercell, in primitive vectors": [[0, 5, 0], [-5, 0, 0], [-4, 4, 3]]}, "Ir on the Mo site": {"place in the crystal, Å": [0.0, 0.0, 0.0], "nearest atoms, from there": ["Ir 0 0 0", "Si 0 0 2.651", "Si 0 0 -2.651", "Si 1.633 1.633 1.305", "Si -1.633 1.633 1.305", "Si 1.633 -1.633 1.305", "Si -1.633 -1.633 1.305", "Si -1.633 1.633 -1.305", "Si 1.633 1.633 -1.305", "Si -1.633 -1.633 -1.305", "Si 1.633 -1.633 -1.305", "Mo 0 -3.17 0", "Mo 0 3.17 0", "Mo -3.17 0 0", "Mo 3.17 0 0", "Si 0 3.202 2.619", "Si -3.202 0 2.619", "Si 3.202 0 2.619", "Si 0 -3.202 2.619", "Si 0 3.202 -2.619", "Si -3.202 0 -2.619", "Si 3.202 0 -2.619", "Si 0 -3.202 -2.619"]}, "Ir on the Si site": {"place in the crystal, Å": [-1.601, -1.601, -1.288], "nearest atoms, from there": ["Ir 0 0 -0.175", "Si 0 0 2.491", "Si 1.551 1.551 -1.32", "Si -1.551 1.551 -1.32", "Si 1.551 -1.551 -1.32", "Si -1.551 -1.551 -1.32", "Mo 1.632 -1.632 1.327", "Mo -1.632 -1.632 1.327", "Mo 1.632 1.632 1.327", "Mo -1.632 1.632 1.327", "Mo 0 0 -2.779", "Si 0 -3.185 0.009", "Si 0 3.185 0.009", "Si -3.185 0 0.009", "Si 3.185 0 0.009", "Si 0 3.205 2.587", "Si 3.205 0 2.587", "Si -3.205 0 2.587", "Si 0 -3.205 2.587", "Mo 0 3.219 -2.631", "Mo -3.219 0 -2.631", "Mo 3.219 0 -2.631", "Mo 0 -3.219 -2.631", "Si -3.191 -3.191 -0.002", "Si 3.191 -3.191 -0.002", "Si -3.191 3.191 -0.002", "Si 3.191 3.191 -0.002"]}}, "run_times": ["r²SCAN relaxation of the perfect crystal in our DFT code (3 atoms): 12 s on 8 vCPUs (AMD EPYC).", "r²SCAN relaxations from several starts, without symmetry, in our DFT code, 2 runs (81 atoms): 323 to 571 s each on 16 vCPUs (AMD EPYC 9R45, Intel Xeon).", "r²SCAN search for lower electronic states in our DFT code, 2 runs (81 atoms): 558 to 615 s each on 16 vCPUs (AMD EPYC 9755, Intel Xeon 6975P-C).", "PBEsol stresses of the perfect crystal, for its volume, in our DFT code (3 atoms): 15 s on 8 vCPUs (AMD EPYC).", "PBEsol search for lower electronic states in our DFT code, 2 runs (81 atoms): 200 to 318 s each on 16 vCPUs (Intel Xeon 6975P-C, Intel Xeon Platinum 8259CL).", "RPBE stresses of the perfect crystal, for its volume, in our DFT code (3 atoms): 17 s on 8 vCPUs (AMD EPYC).", "RPBE search for lower electronic states in our DFT code, 2 runs (81 atoms): 124 to 167 s each on 16 vCPUs (AMD EPYC, Intel Xeon 6975P-C).", "r²SCAN relaxation in our DFT code, 2 runs (225 atoms): 235 to 581 s each on 16 vCPUs (AMD EPYC 9755, Intel Xeon).", "r²SCAN residual resistivity in our DFT code, 5 runs (81 to 225 atoms): 66 to 711 s each on 16 vCPUs (AMD EPYC 9R45, Intel Xeon, Intel Xeon 6975P-C, Intel Xeon Platinum 8488C).", "PBEsol residual resistivity in our DFT code (225 atoms): 504 s on 16 vCPUs (Intel Xeon).", "RPBE residual resistivity in our DFT code (225 atoms): 776 s on 16 vCPUs (Intel Xeon).", "LAK stresses of the perfect crystal, for its volume, in our DFT code (3 atoms): 19 s on 8 vCPUs (AMD EPYC).", "LAK residual resistivity in our DFT code, 2 runs (225 atoms): 279 to 765 s each on 16 vCPUs (AMD EPYC 9R45, Intel Xeon 6975P-C).", "r²SCAN+SOC residual resistivity in our DFT code, 2 runs (81 atoms): 367 to 492 s each on 16 vCPUs (AMD EPYC).", "r²SCAN single point on the perfect supercell in our DFT code, 2 runs (81 to 225 atoms): 13 to 53 s each on 16 vCPUs (AMD EPYC).", "PBEsol single point on the perfect supercell in our DFT code (225 atoms): 41 s on 16 vCPUs (AMD EPYC).", "RPBE single point on the perfect supercell in our DFT code (225 atoms): 43 s on 16 vCPUs (AMD EPYC).", "r²SCAN stresses of the perfect crystal, for its volume, in our DFT code (3 atoms): 15 s on 8 vCPUs (AMD EPYC).", "r²SCAN residual resistivity in our DFT code, in which at least one calculation stopped for want of memory: 835 s on 16 vCPUs (Intel Xeon).", "r²SCAN residual resistivity in our DFT code (225 atoms): 38 s on one H100.", "PBEsol residual resistivity in our DFT code, in which at least one calculation stopped for want of memory: 354 s on 16 vCPUs (Intel Xeon 6975P-C).", "PBEsol residual resistivity in our DFT code (225 atoms): 30 s on one H100.", "RPBE residual resistivity in our DFT code, in which at least one calculation stopped for want of memory: 221 s on 16 vCPUs (AMD EPYC 9R45).", "RPBE residual resistivity in our DFT code (225 atoms): 23 s on one H100."]}